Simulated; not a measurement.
{"conductor": "Mo (bcc)", "space_group": "Im-3m (229)", "shape": "a free-standing (100) film", "atoms_in_the_bare_cut's_repeat": "Mo7", "cover_on_the_upper_face": "Cl", "nominal_thickness_nm_at_r²SCAN's_lattice": 1.1, "series": ["The (100) films of Mo (bcc), with Cl on the upper face", "Covers on the 1.10 nm (100) film of Mo (bcc)"], "about": "The ballistic conductance counts the channels that are open along the current, with the atoms at rest. It's the most that this perfect periodic structure could pass, with ideal contacts, and isn't a resistivity: a real line conducts far less once it's longer than a mean free path, and roughness can scatter its surface's states most.", "method": "Plane-wave PAW DFT in VASP, in r²SCAN, PBEsol and RPBE, at 450 eV, with the datasets Cl and Mo_pv, about 13 Å of vacuum and no dipole correction. The structure is r²SCAN's, and in PBEsol and RPBE it's scaled evenly to that method's own bulk volume, without being relaxed again. The self-consistent run, which gives the work function, has a Gaussian smearing of 0.06 eV, and k-points that span 60 Å or more. In its fixed potential we took the bands and their slopes at 1817 k-points in r²SCAN, on a mesh that is 3 times as fine near the Fermi level. Our own script then continued each level linearly across its cell of that mesh, found the chemical potential at 300 K, and averaged the number of open channels over the electrons' energies. The bulk's values are calculated likewise, along the same direction. The nominal thickness is that of a layer that holds the conductor's atoms at the bulk's mean volume for an atom. The adsorption energy is over the bare film and half of a molecule of Cl2, at 0 K and with no zero-point energy, so a negative one binds. 1 fΩ m² is 10⁻¹⁵ Ω m², and one quantum is 77.5 µS.", "structure_found_by": "It's a flat cut through the crystal. It keeps r²SCAN's bulk lattice along its plane, in the shortest repeat. PBEsol relaxed all its atoms, both as cut and from a shaken start with no symmetry. The shaken one ended no lower, to within 4 meV, so r²SCAN then relaxed the other. Longer repeats and other packings weren't searched, so it needn't be the lowest form, and a real film might reconstruct or break up. One Cl atom in each repeat was then set on the upper face at 6 places in turn, and the whole film was shaken and relaxed in PBEsol. Those ended up to 0.60 eV apart, and r²SCAN relaxed the lowest, in any symmetry that it nearly had and that cost it no energy. Other coverages, other orders and starts beneath the face weren't tried. The cover has one atom in each repeat of the bare film, or 10.1 per nm². It's perfectly ordered, so it changes the bands but scatters nothing. Its atoms lie 3.2 Å apart, in rows that are 3.2 Å apart and run at 0° to [001] and 45° to [011]. r²SCAN's relaxation has 0.1 eV of smearing, and k-points that span 40 Å or more. With those it also tried a start with parallel moments and one with mixed signs. The cell is 0.004 eV lower with moments, so it was relaxed again with them, and the other methods start from those. Each method's final run also started from larger moments, whose state is taken, with no further relaxation, if it's over 3 meV lower. r²SCAN was also searched again with its final run's settings, from parallel and mixed moments, and the lowest settled state is taken if it's over 3 meV lower, in that method alone and with no further relaxation. Another magnetic order may be lower still. The bare film, with which it's compared, is magnetic.", "tests": "Our sums gave free electrons' exact conductance within 1% in one, two and three dimensions, but they can miscount at a node or a small gap, usually upwards, unless the mesh there is very fine. Several metals' bulk conductances are within about 1% of those that a second code, our DFT code, gave by another method, and CoSi's and CuAl2's within 3%. A finer mesh moved most tested bulks' by at most about 1%. In seven films, of Cu, Ru, Mo, NiAl, MoP, CoSi and NbAs, a cutoff of 600 eV, 5 Å more vacuum, denser k-points or a finer mesh for the bands moved r²SCAN's conductance by at most 1.1%, its excess energy by 0.4% and its work function by 0.03 eV (0.7%). ", "lab_check": "The conductance hasn't been checked against measurements. The work functions missed our check, on 24 clean faces of ten elements, in films of 1.5 nm or more, against Derry, Kern and Worth's recommended values (as arXiv:1902.07811 quotes them). On average r²SCAN's were 0.28 eV (5.9%) off, PBEsol's 0.20 eV (4.2%) and RPBE's 0.41 eV (8.7%), mostly too low, where our mark was 5%. Their changes between faces were 38 to 43% off, against a mark of 35%, though about 89% had the right sign.", "doubts": ["Some of these results are doubtful; see the notes after them."], "results": {"r²SCAN": {"ballistic_conductance_along": {"[001]": {"in_quanta_of_2e2_over_h_per_nm_of_width": 12.2, "per_area_of_the_cross_section_per_fOhm_m2": 0.858, "the_bulk's_per_fOhm_m2": 1.23, "over_the_bulk's": 0.696, "over_the_bare_film's": 0.959, "quanta_with_the_chemical_potential_shifted_by_eV": {"-0.2": 11.5, "-0.1": 11.8, "+0.1": 13.1, "+0.2": 13.7}, "conductivity_over_the_bulk's_if_all_states_had_one_lifetime": 0.402}, "[011]": {"in_quanta_of_2e2_over_h_per_nm_of_width": 11.4, "per_area_of_the_cross_section_per_fOhm_m2": 0.797, "the_bulk's_per_fOhm_m2": 1.15, "over_the_bulk's": 0.692, "over_the_bare_film's": 0.855, "quanta_with_the_chemical_potential_shifted_by_eV": {"-0.2": 12.1, "-0.1": 11.6, "+0.1": 12.1, "+0.2": 12.8}, "conductivity_over_the_bulk's_if_all_states_had_one_lifetime": 0.333}}, "density_of_states_at_the_chemical_potential_per_eV_and_atom_of_the_conductor": 0.765, "the_bulk's_density_of_states": 0.543, "mean_of_the_two_faces'_work_functions_eV": 4.36, "adsorption_energy_eV_per_atom": -2.94, "moments_in_the_atoms'_spheres_muB": "none"}, "PBEsol": {"lengths_scaled_by": 0.992, "ballistic_conductance_along": {"[001]": {"in_quanta_of_2e2_over_h_per_nm_of_width": 13.2, "per_area_of_the_cross_section_per_fOhm_m2": 0.931, "the_bulk's_per_fOhm_m2": 1.31, "over_the_bulk's": 0.709, "over_the_bare_film's": 0.845, "quanta_with_the_chemical_potential_shifted_by_eV": {"-0.2": 12.2, "-0.1": 12.8, "+0.1": 13.1, "+0.2": 13.5}, "conductivity_over_the_bulk's_if_all_states_had_one_lifetime": 0.412}, "[011]": {"in_quanta_of_2e2_over_h_per_nm_of_width": 12.5, "per_area_of_the_cross_section_per_fOhm_m2": 0.885, "the_bulk's_per_fOhm_m2": 1.23, "over_the_bulk's": 0.717, "over_the_bare_film's": 0.783, "quanta_with_the_chemical_potential_shifted_by_eV": {"-0.2": 12.7, "-0.1": 12.5, "+0.1": 12.4, "+0.2": 13.0}, "conductivity_over_the_bulk's_if_all_states_had_one_lifetime": 0.344}}, "density_of_states_at_the_chemical_potential_per_eV_and_atom_of_the_conductor": 0.899, "the_bulk's_density_of_states": 0.584, "mean_of_the_two_faces'_work_functions_eV": 4.43, "adsorption_energy_eV_per_atom": -2.83, "moments_in_the_atoms'_spheres_muB": "none"}, "RPBE": {"lengths_scaled_by": 1.0062, "ballistic_conductance_along": {"[001]": {"in_quanta_of_2e2_over_h_per_nm_of_width": 12.5, "per_area_of_the_cross_section_per_fOhm_m2": 0.87, "the_bulk's_per_fOhm_m2": 1.25, "over_the_bulk's": 0.698, "over_the_bare_film's": 0.842, "quanta_with_the_chemical_potential_shifted_by_eV": {"-0.2": 11.6, "-0.1": 12.2, "+0.1": 12.9, "+0.2": 13.4}, "conductivity_over_the_bulk's_if_all_states_had_one_lifetime": 0.404}, "[011]": {"in_quanta_of_2e2_over_h_per_nm_of_width": 11.7, "per_area_of_the_cross_section_per_fOhm_m2": 0.818, "the_bulk's_per_fOhm_m2": 1.17, "over_the_bulk's": 0.7, "over_the_bare_film's": 0.772, "quanta_with_the_chemical_potential_shifted_by_eV": {"-0.2": 12.1, "-0.1": 12.0, "+0.1": 12.1, "+0.2": 12.8}, "conductivity_over_the_bulk's_if_all_states_had_one_lifetime": 0.334}}, "density_of_states_at_the_chemical_potential_per_eV_and_atom_of_the_conductor": 0.887, "the_bulk's_density_of_states": 0.602, "mean_of_the_two_faces'_work_functions_eV": 4.24, "adsorption_energy_eV_per_atom": -2.36, "moments_in_the_atoms'_spheres_muB": "none"}}, "agreement_on_the_conductance_per_area": {"[001]": {"range_across_methods_as_percent_of_their_mean": 8, "it_is": "below the bulk's in every method"}, "[011]": {"range_across_methods_as_percent_of_their_mean": 11, "it_is": "below the bulk's in every method"}}, "inside_the_film": {"about": "In r²SCAN. The shares of the conductance along [001] weigh each state by its projections on the atoms' spheres, which favour d orbitals.", "layers": 7, "spacings_of_the_top_layers_in_the_bulk_and_here_A": [[1.577, 1.544], [1.577, 1.563], [1.577, 1.568]], "the_cover": {"atoms_per_nm2": 10.1, "height_over_the_conductor's_highest_atom_A": 1.85, "bonds_within_1.25_times_its_shortest_A": {"Mo": [2.43, 2.43]}, "percent_of_the_conductance": 1.5}, "percent_of_the_conductance_by_layer_from_the_top": [["Mo", 23.9], ["Mo", 6.2], ["Mo", 9.6], ["Mo", 6.6], ["Mo", 13.3], ["Mo", 7.1], ["Mo", 31.8]]}, "structure_in_r²SCAN": {"repeat_A": [[3.1541, 0.0, 0.0], [0.0, 3.1541, 0.0]], "currents'_directions": {"[001]": [1.0, 0.0, 0.0], "[011]": [0.707, -0.707, 0.0]}, "atoms_A": [["Mo", -0.182, 0.013, 7.529], ["Mo", 1.395, 1.59, 8.909], ["Mo", -0.182, 0.013, 10.531], ["Mo", 1.395, 1.59, 12.098], ["Mo", -0.182, 0.013, 13.667], ["Mo", 1.395, 1.59, 15.229], ["Mo", -0.182, 0.013, 16.774], ["Cl", 2.972, 1.59, 18.619]], "their_moments_muB": [0.45, -0.14, 0.11, -0.06, 0.06, -0.07, 0.21, 0.0]}, "notes_on_the_results": {"doubts": ["The largest moment in r²SCAN was 0.45 μB in the relaxation, and 0.00 μB in a final run from those moments, with a narrower smearing and denser k-points, so the moments are unsure.", "Cl atoms this close in their rows probably repel one another, so they bind more weakly than in a sparser cover, and their overlap may be much of the change in conductance.", "In r²SCAN a start from larger moments didn't settle or gave no result.", "Of the bare film. It has moments in r²SCAN, unlike the bulk in these runs. r²SCAN tends to overestimate a metal's moments, so they may be too large or spurious.", "Of the bare film. The methods differ by over half on the largest moment, which is part of their spread."]}, "run_times": ["r²SCAN relaxation of a bulk crystal, in VASP, 2 runs (1 atoms): 13 to 24 s each on 16 vCPUs (AMD EPYC).", "r²SCAN bands of a bulk crystal, in VASP (1 atoms): 185 s on 16 vCPUs (AMD EPYC).", "PBEsol relaxation of a bulk crystal, in VASP, 2 runs (1 atoms): 6 to 12 s each on 16 vCPUs (AMD EPYC).", "PBEsol bands of a bulk crystal, in VASP (1 atoms): 104 s on 16 vCPUs (AMD EPYC).", "RPBE relaxation of a bulk crystal, in VASP, 2 runs (1 atoms): 9 to 10 s each on 16 vCPUs (AMD EPYC).", "RPBE bands of a bulk crystal, in VASP (1 atoms): 79 s on 16 vCPUs (AMD EPYC).", "PBEsol relaxation of a film, in VASP, 9 runs (7 to 8 atoms): 55 to 1,760 s each on 16 vCPUs (AMD EPYC, Intel Xeon).", "r²SCAN relaxation of a film, in VASP, 4 runs (7 to 8 atoms): 299 to 1,443 s each on 16 vCPUs (AMD EPYC).", "r²SCAN single point of a film, in VASP, 11 runs (7 to 8 atoms): 236 to 3,034 s each on 16 vCPUs (AMD EPYC, Intel Xeon).", "r²SCAN bands of a film, in VASP, 2 runs (7 to 8 atoms): 6,568 to 10,924 s each on 16 vCPUs (AMD EPYC, Intel Xeon).", "r²SCAN single point of a bulk crystal, in VASP (1 atoms): 25 s on 16 vCPUs (Intel Xeon).", "PBEsol bands of a film, in VASP, 2 runs (7 to 8 atoms): 3,608 to 5,200 s each on 16 vCPUs (AMD EPYC).", "PBEsol single point of a film, in VASP, 3 runs (7 to 8 atoms): 162 to 576 s each on 16 vCPUs (AMD EPYC, Intel Xeon).", "PBEsol single point of a bulk crystal, in VASP (1 atoms): 27 s on 16 vCPUs (Intel Xeon).", "RPBE bands of a film, in VASP, 2 runs (7 to 8 atoms): 2,776 to 5,105 s each on 16 vCPUs (AMD EPYC, Intel Xeon).", "RPBE single point of a film, in VASP, 3 runs (7 to 8 atoms): 262 to 399 s each on 16 vCPUs (AMD EPYC, Intel Xeon).", "RPBE single point of a bulk crystal, in VASP (1 atoms): 15 s on 16 vCPUs (AMD EPYC).", "PBEsol relaxation of a film, in VASP, which ended unfinished (8 atoms): 1,923 s on 16 vCPUs (AMD EPYC).", "r²SCAN relaxation of a molecule, in VASP, 2 runs (2 atoms): 20 to 36 s each on 16 vCPUs (Intel Xeon).", "r²SCAN single point of a molecule, in VASP (2 atoms): 18 s on 16 vCPUs (AMD EPYC).", "PBEsol relaxation of a molecule, in VASP, 2 runs (2 atoms): 10 to 11 s each on 16 vCPUs (Intel Xeon).", "PBEsol single point of a molecule, in VASP (2 atoms): 6 s on 16 vCPUs (Intel Xeon).", "RPBE relaxation of a molecule, in VASP, 2 runs (2 atoms): 8 to 14 s each on 16 vCPUs (AMD EPYC).", "RPBE single point of a molecule, in VASP (2 atoms): 9 s on 16 vCPUs (AMD EPYC)."]}